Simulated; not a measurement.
{"formula": "C3H12BN", "space_group": "R3m", "property": "band gap", "method": {"name": "HSE06, without phonons or spin–orbit coupling, but for the values that name the coupling", "program": "dft", "known_error": "In our tests on crystals of molecules or rare-gas atoms, HSE06's gap was 2 to 4.6 eV narrower than our G₀W₀'s and 3.8 narrower than one measured band gap, though 0.3 above one edge of absorption."}, "notes": ["HSE06's band edges were sought on its k-mesh, at points where the ground state's bands lie at or near their edges, and where its own levels pointed to a narrower gap. So a place that symmetry doesn't fix is usually taken from those bands, and is only rough.", "Coordinates of k are in the reciprocal axes of the conventional cell."], "structure": {"cell": {"a": 8.803, "c": 5.783}, "sites": [["C", "9b", 0.0912, 0.9088, 0], ["H", "9b", 0.0903, 0.9097, 0.1888], ["H", "9b", 0.2569, 0.7431, 0.2375], ["H", "18c", 0.0233, 0.2489, 0.9364], ["B", "3a", 0, 0, 0.6322], ["N", "3a", 0, 0, 0.9106]], "relaxed_in": "r²SCAN+rVV10", "starting_structure": "a measured one from the Crystallography Open Database"}, "values": {"band_gap_eV": 7.99, "gap_type": "indirect", "valence_top_at": "near k = (0.04, 0.56, 0.43)", "conduction_bottom_at": "Γ", "least_direct_gap_eV": 8.09, "least_direct_gap_at": "near k = (0, 0, 0.42)", "band_gap_with_spin_orbit_eV": 7.99}, "ground_state": {"method": "r²SCAN+rVV10", "program": "dft", "energy_above_hull_meV_per_atom": 211, "band_gap_eV": 6.99, "magnetic_order": "none"}, "notes_on_the_results": {"notes": ["Spin–orbit coupling doesn't change the gap in r²SCAN on this structure, and so is taken not to change HSE06's.", "The remaining notes are on the crystal's structure and ground state.", "Its volume ends 8% smaller than in the measured structure from which it began. The calculation leaves out thermal and zero-point expansion."]}, "run_times": {"this_property": ["HSE06 single point with band energies (17 atoms, 54 k-points, bands at 6 k-points): 20 s on 16 vCPUs (Intel Xeon).", "r²SCAN single point, 2 runs (17 atoms): 7 s (80 k-points) and 12 s (7×7×7 k-mesh) on 4 vCPUs (Intel Xeon).", "r²SCAN single point with band energies, 3 runs (17 atoms, 80 k-points): from 8 s (bands at 25 k-points) to 11 s (bands at 67 k-points) on 4 vCPUs (Intel Xeon), summing to 28 s.", "r²SCAN+SOC single point with band energies (17 atoms, 80 k-points, with a search for the band edges over many further k-points): 8 s on 16 vCPUs (AMD EPYC).", "Together these used 11 vCPU-minutes.", "Of these, the runs added for a study of the band edges with spin–orbit coupling (methods run: r²SCAN, r²SCAN+SOC) used 5.3 vCPU-minutes.", "A calculation may also rest on runs that weren't added for it."]}}